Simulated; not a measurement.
{"formula": "LiNp5S8", "space_group": "P1", "property": "Mössbauer parameters", "of": {"nucleus": "237Np"}, "method": {"name": "r²SCAN", "program": "dft", "known_error": "In our tests its isomer shifts missed 6 measured ones by 6 mm/s on average, of a range of 92."}, "notes": ["The parameters are for atoms at rest. They are calculated with harder PAW data than usual. Velocities are for the γ ray of 59.54 keV. The coupling is eQVzz, for the ground level's tabulated quadrupole moment Q of +3886 mb (Stone, IAEA, INDC(NDS)-0833, 2021). A site's number counts its element's sites in the structure's order.", "The isomer shift is against NpAl₂, from the density at the nucleus by a straight line that is fitted to the measured shifts of 6 sites. So few sites, of which only one is in a metal, make the known error itself unsure. The one of Np(VI) was missed by 16 mm/s when it was left out of the fit. We haven't compared this nucleus's calculated couplings with measured ones.", "Spin–orbit coupling is left out, which can move the gradients at and beside Np. In our tests it moved some heavy elements' by next to nothing, and Bi's in Bi₂Se₃ by over half.", "The gradients are those of the magnetic state, whose order, uneven filling of the orbitals or slight distortion can give a site a gradient or an asymmetry that the structure's symmetry forbids.", "The remaining notes are on the crystal's structure and ground state.", "A partly filled 5f shell has several states in r²SCAN, and a calculation can end in one that is up to 0.1 eV per atom above the lowest, with another gap and another ranking of the magnetic orders. An order of the 5f electrons can distort a crystal far more here than it really does: in our tests it strained a cubic one by 3.5%.", "The ground state's moments on neptunium are the spins alone, without the orbital moments that spin–orbit coupling brings. The real moments on neptunium, and their order, may be quite different, or they may vanish.", "r²SCAN puts the filled 5f levels of neptunium too high and the empty ones too low, so the real gap may be much wider than r²SCAN's.", "With spin–orbit coupling a gap in r²SCAN is usually too narrow, so it needn't be nearer the real one than the gap without.", "r²SCAN can choose the wrong magnetic order, or give one to a crystal that really has none."], "caution": "The crystal's structure or ground state is in some doubt; see the notes after the results.", "structure": {"cell": {"a": 7.328, "b": 7.336, "c": 7.342, "alpha": 109.7, "beta": 108.71, "gamma": 109.55}, "sites": [["Li", "1a", 0, 0, 0], ["Np", "1a", 0.1568, 0.8814, 0.5304], ["Np", "1a", 0.2854, 0.5058, 0.7849], ["Np", "1a", 0.5369, 0.6192, 0.412], ["Np", "1a", 0.6597, 0.1234, 0.2743], ["Np", "1a", 0.7938, 0.3873, 0.9174], ["S", "1a", 0.0631, 0.3987, 0.3089], ["S", "1a", 0.2755, 0.7485, 0.1691], ["S", "1a", 0.4143, 0.2593, 0.0108], ["S", "1a", 0.4311, 0.2654, 0.528], ["S", "1a", 0.5511, 0.9041, 0.8], ["S", "1a", 0.7668, 0.761, 0.1551], ["S", "1a", 0.9109, 0.1114, 0.6513], ["S", "1a", 0.925, 0.6177, 0.6714]], "relaxed_in": "r²SCAN", "starting_structure": "a calculated one from the Alexandria database"}, "values": {"sites": {"Np1": {"isomer_shift_mm_per_s": 26, "quadrupole_coupling_mm_per_s": null}, "Np2": {"isomer_shift_mm_per_s": 25, "quadrupole_coupling_mm_per_s": null}, "Np3": {"isomer_shift_mm_per_s": 26, "quadrupole_coupling_mm_per_s": null}, "Np4": {"isomer_shift_mm_per_s": 26, "quadrupole_coupling_mm_per_s": null}, "Np5": {"isomer_shift_mm_per_s": 25, "quadrupole_coupling_mm_per_s": null}}, "mean_isomer_shift_mm_per_s": 26}, "ground_state": {"method": "r²SCAN", "program": "dft", "energy_above_hull_meV_per_atom": 23, "magnetic_order": "ferromagnetic", "kind_of_order_is_decided_in_this_method": false}, "notes_on_the_results": {"notes": ["At Np1 the calculation gives a quadrupole coupling eQVzz of +28.57 mm/s, from Vzz = +14.6 at 81° to its shortest bond (to S) and η = 0.21, with Vzz in 10²¹ V/m².", "At Np2 the calculation gives a quadrupole coupling eQVzz of +21.44 mm/s, from Vzz = +11.0 at 79° to its shortest bond (to S) and η = 0.14, with Vzz in 10²¹ V/m².", "At Np3 the calculation gives a quadrupole coupling eQVzz of +34.60 mm/s, from Vzz = +17.7 at 81° to its shortest bond (to S) and η = 0.54, with Vzz in 10²¹ V/m².", "At Np4 the calculation gives a quadrupole coupling eQVzz of +30.27 mm/s, from Vzz = +15.5 at 79° to its shortest bond (to S) and η = 0.30, with Vzz in 10²¹ V/m².", "At Np5 the calculation gives a quadrupole coupling eQVzz of +29.47 mm/s, from Vzz = +15.1 at 87° to its shortest bond (to S) and η = 0.33, with Vzz in 10²¹ V/m².", "No quadrupole coupling is given as a value, since the f shell may be partly filled, and this calculation can't be relied on for which of its orbitals are filled.", "No hyperfine field is given, since at Np it usually comes mostly from the 5f electrons' orbital moment, which needs spin–orbit coupling.", "The remaining notes are on the crystal's structure and ground state.", "The crystal's relaxation began in space group I-4 with 14 atoms in the primitive cell, and didn't keep that symmetry.", "The magnetic order is undecided, since an order that lay near or below parallel spins in rougher runs has no final run on this structure."]}, "run_times": {"this_property": ["r²SCAN single point with electric field gradients, with its SCF unconverged, 4 runs (14 atoms, 6×6×6 k-mesh, spin-polarised, 800 eV cutoff): 28 to 62 min each on 16 vCPUs, summing to 2.7 h.", "r²SCAN single point with electric field gradients, 2 runs (14 atoms, 6×6×6 k-mesh, spin-polarised, 800 eV cutoff): 67 to 79 min each on 32 vCPUs (Intel Xeon).", "Together these used 120 vCPU-hours."]}}